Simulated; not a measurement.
{"fragment": "B", "formula": "B", "face": "Mo(110)", "about": "Part of a network of reactions for the thermal atomic layer deposition of Mo on itself. The slab was cut from the crystal at rev-vdW-DF2's lattice (a = 3.149 Å), and is 6.7 Å thick, with its lowest 50% of atoms held. In rev-vdW-DF2's tests of this slab with Cl, CO and an adatom, a finer k-mesh than the energies' moved an energy of adsorption by up to 0.03 eV (1.5%), a wider cell (where the site was the same) by 0.02 eV (0.8%), and more held layers by 0.02 eV (0.9%), where the percentages are of those energies' mean size. ", "method": "Plane-wave PAW DFT. rev-vdW-DF2 made the structures and vibrations, from starts that learned potentials proposed, and r²SCAN+rVV10, optB88-vdW and RPBE are single points on those structures. optB88-vdW is close kin to rev-vdW-DF2, so their agreement shows little, and RPBE has no dispersion, so it binds large fragments too weakly. A star marks what is adsorbed. Each fragment is alone in its cell on a clean face, where a film that grows is crowded and rough. Energies are electronic, with no zero-point energy unless they say so. The slab is Mo64, with its lowest 32 atoms held, in a cell of 1.12 nm² by 20 Å, with a dipole correction. Its k-mesh is 2×2 shifted for structures and 3×3 for energies, which are extrapolated from a Gaussian smearing of 0.2 eV. Each energy had a search for lower electronic states. rev-vdW-DF2's also tested for a magnet, and the other methods have spin only where it found one. Free molecules and solids were relaxed in rev-vdW-DF2 too, in cells and meshes of their own, and each method has one cutoff for them and the slab. Atoms count as bonded within 1.22 times the sum of their covalent radii plus 0.1 Å, and hollows of different stacking aren't told apart. Wavenumbers are with the slab held still, so by the reduced mass the stretch of a bond to one of its atoms is too low, by up to about half where that atom is much the lighter.", "search": "The learned potential PET-MAD relaxed 32 starts, which were made by docking it at random sites. Another learned potential relaxed 48 more starts. DFT relaxed 1 of the proposed structures.", "known_errors": ["Against 9 binding energies of H, O and small molecules on Ru, Rh and Ir, derived from measurements, the mean absolute error was 0.33 eV (29% of the mean size) in rev-vdW-DF2, 0.49 (43%) in r²SCAN+rVV10, 0.33 (29%) in optB88-vdW and 0.29 (25%) in RPBE. In rev-vdW-DF2, all of them were too strong. RPBE's error is mostly that of NH₃ and two alkanes, which it binds too weakly or not at all. In rev-vdW-DF2, 7 differences between them of over 0.2 eV (0.61 on average) were 25% off, and 100% had the right sign. So rev-vdW-DF2 missed our pass mark (0.2 eV and 25%, with differences under 50% off and 85% right in sign). Trends between faces are barely tested. No measured case had a halogen, a precursor or a large ligand, or was on Mo or a compound.", "No measured case had B, Si, P, a bare cluster or a C–C scission, and the error in an energy of formation grows with each atom.", "A random 75 early fragments were searched again, about three times as hard and from another seed. In rev-vdW-DF2 that found a state over 0.1 eV lower (3% of a mean formation energy) in 6 of them, by at most 0.8 eV. The larger ones among them had had about 50 to 65 starts on PET-MAD, where later ones have 112."], "formation_energy_eV": {"reaction": "BH3(g) → B* + 1.5 H2(g)", "rev-vdW-DF2": -0.97, "r²SCAN+rVV10": -1.07, "optB88-vdW": -0.84, "RPBE": -0.77, "range": "0.30 eV, 33% of their mean size (0.23 eV without RPBE)", "signs": "agree"}, "in_rev-vdW-DF2": {"bonded": "B to 4 Mo", "bonds_to_the_slab_Å": {"B1–Mo(s)": [2.09, 2.09, 2.41, 2.41]}, "bader_charge_e": -0.7, "work_function_eV": {"clean": 4.84, "with_it": 4.99}, "d_band_centre_of_the_bonded_atoms_when_clean_eV": -0.21, "largest_move_of_a_slab_atom_Å": 0.13, "wavenumbers_cm-1": "284 513 572", "structure_Å": "B1 0.00 0.00 1.21; Mo(s) -1.74 1.23 0.09; Mo(s) -0.99 -1.40 0.00; Mo(s) 0.99 1.39 0.00; Mo(s) 1.74 -1.23 0.09"}, "run_times": ["a search for a fragment's poses with the learned potential PET-MAD (65 atoms): 39 s on 16 vCPUs (AMD EPYC).", "relaxations with a learned potential, and not DFT (65 atoms): 3 s on one shared H100.", "rev-vdW-DF2 relaxation of a slab, 2 runs (64 to 65 atoms): 29 to 54 s each on 16 vCPUs (AMD EPYC).", "rev-vdW-DF2 single point on a slab, with a search for lower electronic states, 3 runs (64 to 65 atoms): 16 to 292 s each on 16 vCPUs (AMD EPYC).", "r²SCAN+rVV10 single point on a slab, with a search for lower electronic states, 2 runs (64 to 65 atoms): 113 to 181 s each on 16 vCPUs (AMD EPYC).", "optB88-vdW single point on a slab, with a search for lower electronic states, 2 runs (64 to 65 atoms): 31 to 70 s each on 16 vCPUs (AMD EPYC).", "RPBE single point on a slab, with a search for lower electronic states, 2 runs (64 to 65 atoms): 24 to 51 s each on 16 vCPUs (AMD EPYC).", "rev-vdW-DF2 force constants of an adsorbate by finite differences in the DFT code (65 atoms): 100 s on 16 vCPUs (AMD EPYC)."]}